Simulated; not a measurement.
{"formula": "Ca2TiVO6", "space_group": "P2_1/c", "property": "refractive index and optical absorption", "method": {"name": "r²SCAN+U by independent particles, moved to HSE06's gap, without excitons, local fields, phonons or spin–orbit coupling", "program": "dft", "known_error": "We have no test on magnets, and in our tests on 54 other crystals with direct gaps over 1.2 eV, it missed the refractive index measured below the gap by 3% on average."}, "notes": ["HSE06 can hold up moments and open a false gap in a compound that is really a metal, as many with one d electron or a mixed valence are.", "The onsets share the error of HSE06's gap. In our tests on seven magnetic oxides of Ti or V, HSE06's gap was 0.9 to 2.2 eV wider than the measured one.", "Coordinates of k are in the reciprocal axes of the conventional cell.", "The remaining notes are on the crystal's structure and ground state.", "r²SCAN+U can choose the wrong magnetic order, or give one to a crystal that really has none.", "A U can give moments to a compound with one d electron that really has none, as it does the metal SrVO₃, and VO₂, whose ions really pair."], "caution": "Some of these results are doubtful; see the notes after them.", "structure": {"cell": {"a": 5.338, "b": 5.386, "c": 9.305, "beta": 124.91}, "sites": [["Ca", "4e", 0.2422, 0.0391, 0.749], ["Ti", "2a", 0, 0, 0], ["V", "2d", 0.5, 0, 0.5], ["O", "4e", 0.1687, 0.2113, 0.461], ["O", "4e", 0.2622, 0.7181, 0.4633], ["O", "4e", 0.3209, 0.0178, 0.2488]], "relaxed_in": "r²SCAN+U (U = 1.4 eV on Ti and 1 eV on V)", "starting_structure": "a calculated one from the Alexandria database"}, "values": {"refractive_index_at_long_wavelengths": 2.32, "electronic_permittivity": 5.39, "refractive_index_at_589_nm": 2.54, "refractive_index_at_589_nm_by_polarisation": {"at 11° from a": 2.47, "along b": 2.53, "at 46° from c": 2.61}, "birefringence_at_long_wavelengths": 0.061, "birefringence_at_589_nm": 0.143, "abbe_number": null, "onset_of_direct_absorption_at_1_per_μm_eV": 2.36, "onset_above_band_gap_eV": 0.27, "onset_of_direct_absorption_at_10_per_μm_eV": 2.64, "direct_absorption_at_589_nm_per_μm": 0, "efficiency_of_an_ideal_solar_cell_0.5_μm_thick_by_direct_absorption_percent": 12.3}, "ground_state": {"method": "r²SCAN+U", "program": "dft", "energy_above_hull_meV_per_atom": 7, "magnetic_order": "ferromagnetic"}, "notes_on_the_results": {"notes": ["Every transition is moved up by 1.40 eV, which makes the least direct gap 2.18 eV, as in HSE06. The band gap in HSE06 is 2.09 eV, and without phonons nothing is absorbed between the two.", "The transition across r²SCAN+U's least direct gap, at a point near k = (0.01, 0, 0.43), is weak: its Kane energy 2|p|²/m is 0.02 eV, as a mean over polarisations. Several states lie at each end, and the Kane energy is summed over those at one end. The first transition at that point whose mean Kane energy is 1 eV or more lies 1.74 eV higher.", "Some polarisation reaches 1 per μm at 2.31 eV, and at 2.46 eV all of them do, a spread of 0.15 eV. The first polarisation lies perpendicular to the ab plane and the last along b, 90° apart.", "Up to 9 eV, the mean ε₂, smoothed, has peaks of 5.4 at 2.8 eV, 4.8 at 5.0 eV and 6.6 at 6.0 eV.", "The mean index rises by 0.4495 from 656 to 486 nm, for an Abbe number of 3.4, which doesn't count, since the crystal absorbs at or near those wavelengths.", "Sunlight (AM1.5G) offers 12.6 mA/cm² above the band gap of 2.09 eV, of which a film 500 nm thick on a mirror, with no reflection at its front, absorbs 7.5 by direct transitions. With only the radiative loss of a perfect absorber with that gap, a film's efficiency would be 12.3%. That is as uncertain as the absorption near the edge.", "The shift exceeds the gap that it corrects, so the strength of the absorption near the edge is uncertain. Where that absorption is strong, the index is uncertain too, even at long wavelengths. In a magnet one shift for all transitions is crude, and those within an ion's own shell, which colour many such crystals, are missing."]}, "run_times": {"this_property": ["HSE06 single point with band energies (20 atoms, 36 k-points, bands at 7 k-points, spin-polarised): 89 s on 16 vCPUs (AMD EPYC).", "r²SCAN+U single point with independent-particle optics, 2 runs (20 atoms, 192 k-points, spin-polarised): 51 s (1 k-point for the optics, 65 empty bands) and 22 min (92 empty bands) on 16 vCPUs (AMD EPYC).", "Together these used 6.6 vCPU-hours."]}}